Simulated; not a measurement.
{"formula": "Rh5Pt7", "space_group": "P-1", "property": "relaxed structure and formation energy", "method": {"name": "r²SCAN", "program": "dft", "known_error": "On alloys and other crystals with few anions or none in our tests, it missed measured formation enthalpies by 0.05 eV per atom and volumes by 1.5% on average. Its competing phases and elements may have used any of our builds. Put on one zero, their energies agreed within 0.13 meV per atom in nine of ten, but about one magnetic run in fifty ended in another state."}, "notes": ["A learned potential took the relaxation's first steps, and DFT finished it. No distortion of lower symmetry was looked for, except any that an order of spins or orbitals brings, so the crystal may be unstable against one.", "The values with spin–orbit coupling rest on a further run, with no atom moved and the spins started along c. All the others leave it out.", "The hull is built from a list of measured and predicted phases of these elements, in the same method. Most of those were relaxed by a learned potential and then loosely by DFT, which in a few left the potential's cell as it was.", "In our tests the cohesive energies of 22 transition metals missed by 0.4 eV per atom on average, and a compound carries its elements' errors in proportion.", "The states at the Fermi level are averaged over about 0.1 eV.", "A label such as Rh1 counts that element's sites, in the structure's order.", "The formation energy is relative to fcc Rh and fcc Pt.", "The magnetic orders were compared without spin–orbit coupling, which is strong on Rh, and can change which is lowest.", "r²SCAN can give a metal moments that are too large, or that the real one lacks, and can choose the wrong order."], "values": {"formation_energy_eV_per_atom": -0.023, "energy_above_hull_meV_per_atom": 6, "cohesive_energy_eV_per_atom": 5.6, "band_gap_eV": 0.0, "states_at_fermi_level_per_eV_per_atom": 1.46, "unenhanced_sommerfeld_coefficient_mJ_per_K2_per_mol_of_atoms": 3.43, "density_g_per_cm3": 17.67, "volume_Å3_per_atom": 14.72, "magnetic_order": "ferromagnetic", "kind_of_order_is_decided_in_this_method": true, "net_moment_μB_per_formula_unit": 6.07, "formation_energy_with_spin_orbit_eV_per_atom": -0.024, "band_gap_with_spin_orbit_eV": 0.0, "states_at_fermi_level_with_spin_orbit_per_eV_per_atom": 1.5, "dimensions_of_bonding": 3, "is_polar": false, "nearest_neighbours_Å": {"Rh–Rh": 2.72, "Pt–Pt": 2.73, "Rh–Pt": 2.73}, "neighbours": {"Rh1": "10 Pt at 2.74 to 2.77 Å and 2 Rh at 2.77 Å [cuboctahedron]", "Rh2": "3 Rh (2 at 2.72 and 1 at 2.77 Å) and 9 Pt at 2.74 to 2.78 Å [cuboctahedron]", "Rh3": "5 Rh (3 at 2.72, 1 at 2.76 and 1 at 2.78 Å) and 7 Pt at 2.73 to 2.77 Å [cuboctahedron]", "Pt1": "4 Pt (2 at 2.73 and 2 at 2.75 Å) and 8 Rh (4 at 2.74, 2 at 2.75 and 2 at 2.77 Å) [cuboctahedron]", "Pt2 and Pt3": "6 Pt at 2.73 to 2.78 Å and 6 Rh at 2.73 to 2.78 Å [cuboctahedron]", "Pt4": "7 Pt at 2.73 to 2.78 Å and 5 Rh at 2.74 to 2.77 Å [cuboctahedron]"}, "lowest_mixture_of_other_formulas": [{"formula": "RhPt2", "space_group": "Immm", "share_of_atoms": 0.5, "formation_energy_eV_per_atom": -0.028, "structure_is_from": "Alexandria"}, {"formula": "RhPt", "space_group": "I4_1/amd", "share_of_atoms": 0.5, "formation_energy_eV_per_atom": -0.029, "structure_is_from": "Alexandria"}], "energy_above_that_mixture_meV_per_atom": 6}, "structure": {"cell": {"a": 4.763, "b": 4.766, "c": 9.128, "alpha": 79.87, "beta": 84.93, "gamma": 60.03}, "sites": [["Rh", "1a", 0, 0, 0], ["Rh", "2i", 0.3349, 0.0822, 0.7472], ["Rh", "2i", 0.334, 0.8361, 0.5005], ["Pt", "1g", 0, 0.5, 0.5], ["Pt", "2i", 0.0003, 0.2462, 0.2512], ["Pt", "2i", 0.333, 0.5836, 0.2525], ["Pt", "2i", 0.3356, 0.3306, 0.9995]], "relaxed_in": "r²SCAN", "before_relaxation": {"source": "a calculated one from the Alexandria database", "space_group": "P-1", "cell": {"a": 4.794, "b": 4.794, "c": 9.192, "alpha": 80.18, "beta": 85.06, "gamma": 60.14}, "sites": [["Rh", "1a", 0, 0, 0], ["Rh", "2i", 0.3333, 0.083, 0.747], ["Rh", "2i", 0.3347, 0.8352, 0.5006], ["Pt", "1g", 0, 0.5, 0.5], ["Pt", "2i", 0.0002, 0.2465, 0.2512], ["Pt", "2i", 0.3334, 0.5841, 0.2522], ["Pt", "2i", 0.3349, 0.3305, 0.9997]]}}, "notes_on_the_results": {"notes": ["Another structure of this formula, one built by analogy with a form of Mo₂Rh₅Pt₅, in space group C2/m, lies 3 meV per atom below the crystal, which counts as a tie, and has nearly the same volume."]}, "run_times": {"relaxation_and_ground_state": ["The learned potential PET-MAD, first guess at the structure, which DFT may not use (12 atoms): 14 s on 4 vCPUs (AMD EPYC).", "r²SCAN single point (12 atoms, 60 k-points, spin-polarised): 22 s on 4 vCPUs (AMD EPYC).", "r²SCAN single point, 56 runs: from 12 s (12 atoms, 256 k-points, spin-polarised, light settings) to 2.1 min (24 atoms, 128 k-points, spin-polarised, light settings) on 16 vCPUs, summing to 35 min.", "r²SCAN relaxation, 4 runs (12 atoms): from 28 s (224 k-points, 5 steps) to 1.8 min (594 k-points, spin-polarised, 4 steps) on 16 vCPUs, summing to 3.7 min.", "r²SCAN single point with band energies, 2 runs (12 atoms, 594 k-points, spin-polarised): 1.7 min (bands at 340 k-points) and 2.7 min (bands at 339 k-points) on 16 vCPUs (Intel Xeon).", "r²SCAN single point with density of states (12 atoms, 108 k-points, 864-point k-mesh for the density of states, spin-polarised): 41 s on 16 vCPUs (Intel Xeon).", "r²SCAN+SOC single point with density of states (12 atoms, 108 k-points, 864-point k-mesh for the density of states): 2.6 min on 16 vCPUs (Intel Xeon).", "Together these used 13 vCPU-hours."]}}